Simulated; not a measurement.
{"formula": "Mg3Au2Zn7", "space_group": "R-3m", "property": "Mössbauer parameters", "of": {"nucleus": "197Au"}, "method": {"name": "r²SCAN", "program": "dft", "known_error": "Those of linear gold(I) were 11 to 38% too small, and those of square-planar gold(III) up to 1.9 mm/s off, most of all where the measured one is near zero."}, "notes": ["Spin–orbit coupling is left out, which can move the gradients at and beside Au. In our tests it moved some heavy elements' by next to nothing, and Bi's in Bi₂Se₃ by over half."], "values": {"sites": {"Au": {"isomer_shift_mm_per_s": null, "quadrupole_splitting_mm_per_s": -0.71, "Vzz_1e21_V_per_m2": -6.69, "asymmetry": 0, "Vzz_axis": "along c"}}}, "structure": {"cell": {"a": 5.15, "c": 25.774}, "sites": [["Mg", "3a", 0, 0, 0], ["Mg", "6c", 0, 0, 0.1451], ["Au", "6c", 0, 0, 0.334], ["Zn", "3b", 0, 0, 0.5], ["Zn", "18h", 0.1646, 0.8354, 0.2465]], "relaxed_in": "r²SCAN", "starting_structure": "a calculated one from the Alexandria database"}, "ground_state": {"method": "r²SCAN", "program": "dft", "energy_above_hull_meV_per_atom": 38, "magnetic_order": "none"}, "notes_on_the_results": {"notes": ["The parameters are for atoms at rest. Velocities are for the γ ray of 77.3 keV. The splitting has the sign of eQVzz, for the ground level's tabulated quadrupole moment Q of +547 mb (Stone, IAEA, INDC(NDS)-0833, 2021).", "At Au the isomer shift comes out as +2.13 mm/s.", "By Löwdin's projections in the DFT code, Au's d orbitals hold 9.79 electrons, and dxy + dx²−y² − (dxz + dyz)/2 − dz² is +0.03, with z along the axis of Vzz. These counts move charge from anions to cations, so they compare only between sites with like neighbours, and to about 0.03 electron. A positive imbalance makes Vzz more positive, but uneven p orbitals, which aren't counted, often outweigh it.", "The isomer shift is against a source in Pt, from the density at the nucleus by a straight line that is fitted to the measured shifts of 12 sites. It misses those by nearly a fifth of their range, so the shift isn't given as a value."]}, "run_times": {"this_property": ["r²SCAN single point with electric field gradients (12 atoms, 1,323 k-points): 35 s on 4 vCPUs (Intel Xeon).", "r²SCAN single point with electric field gradients on a coarser k-mesh as a check (12 atoms, 500 k-points): 47 s on 4 vCPUs (Intel Xeon).", "r²SCAN single point (12 atoms, 500 k-points): 28 s on 4 vCPUs (AMD EPYC).", "Together these used 7.3 vCPU-minutes."]}}